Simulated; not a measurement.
{"material": "Ca(001) on Ti₂N(111) (anti-rutile structure)", "family": "metal films on conducting carbides and nitrides", "design": {"metal": "Ca(001)", "substrate": "Ti2N(111)"}, "interface": "Ca(001) on Ti₂N(111) (anti-rutile structure)", "metal_structure": "fcc", "model": "A clean film on a clean face, at 0 K. It is strained to a common cell with at least six of its atoms to a layer, and never to a smaller one or a multiple of that, even where the two lattices match, so it usually meets the face at many different sites. The work of adhesion is the work to part them, or twice the metal's surface energy if that is less. The contact angle follows from it by the Young–Dupré equation.", "method": "r²SCAN+rVV10 with PAW at 450 eV, in the DFT code. The learned potential PET-MAD searched for the face's reconstruction and the film's placing, and DFT relaxed the lowest that it found, with the ceramic's lower half held and the film's outer layers rigid. There is no dipole correction. Each material's crystal and surface energy, and an insulator's band edges, were calculated once beforehand, and aren't among this design's timed runs.", "check_against_measurements": {"summary": "The work of adhesion was compared with published wetting, mostly read at second hand (Samsonov 1980, Xiao 1996, Nicholas 1998, Frage 2002, and others). Nearly all is of liquid drops, whose works were divided by 0.78, the median ratio of the liquids' measured tensions to the calculated surface energies. Only six pairs on these crystals were scored, too few for a verdict. Changes between Ag, Cu, Co and Ni on TiN were 0.89 J/m² off, against 1.68 for predicting none. The one change of substrate was 2.7 J/m² off, against a single doubtful angle for Co on ZrN, so the least change is supported only for a change of metal. On TiN and TiC, Ag, Cu, Co and Sn came out 0.5 to 1.2 J/m² too high. Pairs that reacted in the laboratory or were disputed were left out, though some are allowed here, such as Co on TiC. The angle was not scored, and the height is unchecked. Those six are all on the rock salt structure. Two that were found later, Cu on Mo₂C and Ag on Ti₂SnC, were missed by 0.1 and 0.2 J/m². The second was calculated to wet fully, so its value is just twice silver's surface energy. The other structures are unchecked, as are films of Sb, Bi and compounds.", "properties": {"work of adhesion": {"bar": "missed, with an error in a change of 1.30 J/m² where at most 0.45 was allowed, on 4 independent changes where 8 were needed", "least_change_taken_as_resolved": "1.5 J/m²"}}}, "work_of_adhesion_J_per_m2": 1.1, "work_to_part_J_per_m2": 1.33, "work_to_part_before_sides_relax_J_per_m2": 1.41, "work_to_part_by_PET_MAD_J_per_m2": 1.31, "given_back_as_sides_relax_J_per_m2": {"film": 0.03, "ceramic": 0.05}, "contact_angle_degrees": 0, "metal_surface_energy_J_per_m2": 0.55, "ceramic_surface_energy_mean_of_both_faces_J_per_m2": 2.54, "first_layer_above_highest_ceramic_atom_angstrom": 2.5, "first_layer_to_nearest_ceramic_atom": {"Ca–Ti": {"least_angstrom": 3.12, "mean_angstrom": 3.2, "film_atoms": 8, "film_atoms_near_the_least": 8, "near_means_within_angstrom": 0.35}, "Ca–N": {"least_angstrom": 2.46, "mean_angstrom": 3.09, "film_atoms": 8, "film_atoms_near_the_least": 3, "near_means_within_angstrom": 0.35}}, "in_the_top_angstrom_of_a_cell_of_the_bare_face": "2 N and 4 Ti", "area_angstrom2": 128.4, "film_principal_strains": [0.0446, -0.0017], "angle_as_laid_between_film_shortest_in_plane_bond_and_face_shortest_repeat_degrees": 30.9, "k_mesh": [5, 1, 1], "crystals": ["Ti₂N is indexed in P42/mnm, with a = 4.925 Å, c = 3.019 Å, as DFT relaxed it. It started from the Crystallography Open Database's entry 1100031, which PET-MAD relaxed first."], "structure_relaxed_by_PET_MAD": {"cell_angstrom": [[5.776, 0.0, 0.0], [0.533, 22.227, 0.0], [0.0, 0.0, 29.137]], "elements": ["Ti", "Ti", "Ti", "Ti", "Ti", "Ti", "Ti", "Ti", "Ti", "Ti", "Ti", "Ti", "N", "N", "N", "N", "Ti", "Ti", "Ti", "Ti", "N", "N", "N", "N", "Ti", "Ti", "Ti", "Ti", "N", "N", "N", "N", "Ti", "Ti", "Ti", "Ti", "Ti", "Ti", "Ti", "Ti", "Ti", "Ti", "Ti", "Ti", "N", "N", "N", "N", "Ti", "Ti", "Ti", "Ti", "Ti", "Ti", "Ti", "Ti", "Ti", "Ti", "Ti", "Ti", "N", "N", "N", "N", "Ti", "Ti", "Ti", "Ti", "N", "N", "N", "N", "Ti", "Ti", "Ti", "Ti", "Ti", "Ti", "Ti", "Ti", "Ti", "Ti", "Ti", "Ti", "N", "N", "N", "N", "Ti", "Ti", "Ti", "Ti", "N", "N", "N", "N", "Ca", "Ca", "Ca", "Ca", "Ca", "Ca", "Ca", "Ca", "Ca", "Ca", "Ca", "Ca", "Ca", "Ca", "Ca", "Ca", "Ca", "Ca", "Ca", "Ca", "Ca", "Ca", "Ca", "Ca", "Ca", "Ca", "Ca", "Ca", "Ca", "Ca", "Ca", "Ca"], "positions_angstrom": [[2.951, 2.21, 5.558], [4.528, 7.767, 5.558], [0.329, 13.324, 5.558], [1.907, 18.881, 5.558], [0.097, 2.614, 5.78], [1.674, 8.171, 5.78], [3.251, 13.728, 5.78], [4.829, 19.284, 5.78], [4.093, 4.924, 5.756], [5.67, 10.481, 5.756], [1.471, 16.038, 5.756], [3.049, 21.595, 5.756], [1.325, 1.003, 5.5], [2.902, 6.56, 5.5], [4.48, 12.117, 5.5], [6.057, 17.674, 5.5], [1.266, 5.348, 5.914], [2.843, 10.905, 5.914], [4.42, 16.462, 5.914], [5.998, 22.018, 5.914], [4.2, 3.179, 6.795], [5.777, 8.736, 6.795], [1.578, 14.293, 6.795], [3.155, 19.85, 6.795], [1.386, 1.049, 7.736], [2.963, 6.606, 7.736], [4.54, 12.163, 7.736], [6.118, 17.719, 7.736], [1.295, 5.35, 7.95], [2.872, 10.907, 7.95], [4.45, 16.464, 7.95], [6.027, 22.021, 7.95], [4.272, 1.461, 7.94], [5.849, 7.018, 7.94], [1.65, 12.575, 7.94], [3.227, 18.132, 7.94], [2.548, 3.717, 7.915], [4.126, 9.274, 7.915], [5.703, 14.831, 7.915], [1.504, 20.388, 7.915], [5.421, 4.132, 8.15], [1.222, 9.689, 8.15], [2.799, 15.246, 8.15], [4.377, 20.803, 8.15], [2.622, 1.981, 9.091], [4.199, 7.538, 9.091], [5.776, 13.095, 9.091], [1.577, 18.652, 9.091], [1.438, 5.345, 10.001], [3.037, 10.876, 10.016], [4.614, 16.459, 10.025], [6.165, 22.029, 10.014], [2.753, 0.37, 10.386], [4.33, 5.911, 10.349], [5.926, 11.473, 10.37], [1.729, 17.041, 10.4], [0.908, 2.492, 10.153], [2.461, 8.038, 10.134], [4.054, 13.602, 10.132], [5.646, 19.168, 10.158], [5.516, 4.187, 10.235], [1.315, 9.743, 10.253], [2.906, 15.318, 10.25], [4.472, 20.87, 10.24], [3.782, 3.053, 10.421], [5.333, 8.63, 10.43], [1.157, 14.202, 10.389], [2.744, 19.74, 10.386], [0.916, 0.909, 11.381], [2.474, 6.441, 11.358], [4.098, 11.996, 11.367], [5.666, 17.567, 11.399], [5.639, 4.156, 12.259], [1.41, 9.676, 12.297], [3.021, 15.234, 12.298], [4.548, 20.824, 12.277], [2.94, 4.838, 12.518], [4.508, 10.456, 12.636], [6.074, 15.964, 12.62], [1.825, 21.488, 12.502], [4.877, 1.298, 12.342], [0.673, 6.887, 12.34], [2.289, 12.462, 12.257], [3.872, 18.009, 12.345], [3.928, 3.071, 12.644], [5.439, 8.646, 12.662], [1.282, 14.208, 12.551], [2.849, 19.75, 12.55], [2.137, 2.044, 12.702], [3.688, 7.568, 12.623], [5.351, 13.131, 12.598], [1.137, 18.698, 12.659], [4.734, 5.846, 12.651], [0.593, 11.404, 12.743], [2.151, 16.95, 12.748], [3.12, 0.281, 12.76], [4.78, 2.97, 15.103], [7.746, 0.201, 15.336], [5.16, 8.542, 15.228], [7.702, 5.735, 15.357], [4.888, 14.18, 15.457], [7.932, 11.244, 15.122], [5.273, 19.615, 15.3], [8.058, 16.874, 15.222], [7.72, 2.958, 18.096], [4.777, 0.208, 18.12], [7.873, 8.54, 18.1], [4.88, 5.739, 18.111], [7.916, 14.065, 18.142], [5.026, 11.285, 18.089], [8.128, 19.644, 18.116], [5.152, 16.886, 18.14], [4.818, 2.965, 20.863], [7.639, 0.187, 20.863], [4.951, 8.522, 20.863], [7.772, 5.744, 20.863], [5.084, 14.079, 20.863], [7.906, 11.301, 20.863], [5.218, 19.636, 20.863], [8.039, 16.858, 20.863], [7.706, 2.965, 23.637], [4.751, 0.187, 23.637], [7.839, 8.522, 23.637], [4.884, 5.744, 23.637], [7.972, 14.079, 23.637], [5.018, 11.301, 23.637], [8.106, 19.636, 23.637], [5.151, 16.858, 23.637]]}, "structure_relaxed_by_DFT": {"cell_angstrom": [[5.776, 0.0, 0.0], [0.533, 22.227, 0.0], [0.0, 0.0, 29.137]], "elements": ["Ti", "Ti", "Ti", "Ti", "Ti", "Ti", "Ti", "Ti", "Ti", "Ti", "Ti", "Ti", "N", "N", "N", "N", "Ti", "Ti", "Ti", "Ti", "N", "N", "N", "N", "Ti", "Ti", "Ti", "Ti", "N", "N", "N", "N", "Ti", "Ti", "Ti", "Ti", "Ti", "Ti", "Ti", "Ti", "Ti", "Ti", "Ti", "Ti", "N", "N", "N", "N", "Ti", "Ti", "Ti", "Ti", "Ti", "Ti", "Ti", "Ti", "Ti", "Ti", "Ti", "Ti", "N", "N", "N", "N", "Ti", "Ti", "Ti", "Ti", "N", "N", "N", "N", "Ti", "Ti", "Ti", "Ti", "Ti", "Ti", "Ti", "Ti", "Ti", "Ti", "Ti", "Ti", "N", "N", "N", "N", "Ti", "Ti", "Ti", "Ti", "N", "N", "N", "N", "Ca", "Ca", "Ca", "Ca", "Ca", "Ca", "Ca", "Ca", "Ca", "Ca", "Ca", "Ca", "Ca", "Ca", "Ca", "Ca", "Ca", "Ca", "Ca", "Ca", "Ca", "Ca", "Ca", "Ca", "Ca", "Ca", "Ca", "Ca", "Ca", "Ca", "Ca", "Ca"], "positions_angstrom": [[2.951, 2.21, 5.558], [4.528, 7.767, 5.558], [0.329, 13.324, 5.558], [1.907, 18.881, 5.558], [0.097, 2.614, 5.78], [1.674, 8.171, 5.78], [3.251, 13.728, 5.78], [4.829, 19.284, 5.78], [4.093, 4.924, 5.756], [5.67, 10.481, 5.756], [1.471, 16.038, 5.756], [3.049, 21.595, 5.756], [1.325, 1.003, 5.5], [2.902, 6.56, 5.5], [4.48, 12.117, 5.5], [6.057, 17.674, 5.5], [1.266, 5.348, 5.914], [2.843, 10.905, 5.914], [4.42, 16.462, 5.914], [5.998, 22.018, 5.914], [4.2, 3.179, 6.795], [5.777, 8.736, 6.795], [1.578, 14.293, 6.795], [3.155, 19.85, 6.795], [1.386, 1.049, 7.736], [2.963, 6.606, 7.736], [4.54, 12.163, 7.736], [6.118, 17.719, 7.736], [1.295, 5.35, 7.95], [2.872, 10.907, 7.95], [4.45, 16.464, 7.95], [6.027, 22.021, 7.95], [4.272, 1.461, 7.94], [5.849, 7.018, 7.94], [1.65, 12.575, 7.94], [3.227, 18.132, 7.94], [2.548, 3.717, 7.915], [4.126, 9.274, 7.915], [5.703, 14.831, 7.915], [1.504, 20.388, 7.915], [5.421, 4.132, 8.15], [1.222, 9.689, 8.15], [2.799, 15.246, 8.15], [4.377, 20.803, 8.15], [2.622, 1.981, 9.091], [4.199, 7.538, 9.091], [5.776, 13.095, 9.091], [1.577, 18.652, 9.091], [1.419, 5.356, 10.0], [3.01, 10.902, 10.01], [4.585, 16.472, 10.026], [6.142, 22.043, 10.016], [2.725, 0.323, 10.348], [4.298, 5.87, 10.316], [5.889, 11.433, 10.328], [1.69, 16.999, 10.36], [0.925, 2.484, 10.167], [2.479, 8.038, 10.15], [4.068, 13.6, 10.144], [5.657, 19.16, 10.166], [5.509, 4.169, 10.21], [1.309, 9.733, 10.239], [2.895, 15.306, 10.236], [4.467, 20.855, 10.22], [3.801, 3.002, 10.418], [5.359, 8.582, 10.428], [1.182, 14.147, 10.375], [2.767, 19.684, 10.374], [0.937, 0.886, 11.38], [2.491, 6.421, 11.354], [4.106, 11.98, 11.369], [5.682, 17.549, 11.401], [5.636, 4.116, 12.224], [1.423, 9.649, 12.274], [3.004, 15.203, 12.28], [4.554, 20.78, 12.253], [2.922, 4.784, 12.489], [4.494, 10.384, 12.586], [6.054, 15.896, 12.571], [1.827, 21.431, 12.461], [4.909, 1.259, 12.369], [0.696, 6.84, 12.326], [2.298, 12.428, 12.275], [3.885, 17.974, 12.347], [3.934, 3.027, 12.666], [5.445, 8.593, 12.69], [1.264, 14.159, 12.54], [2.854, 19.699, 12.539], [2.15, 1.976, 12.696], [3.698, 7.498, 12.635], [5.343, 13.066, 12.603], [1.137, 18.642, 12.655], [4.725, 5.799, 12.612], [0.585, 11.362, 12.753], [2.133, 16.903, 12.802], [3.115, 0.229, 12.767], [4.833, 2.941, 15.126], [7.689, 0.167, 15.377], [5.135, 8.539, 15.265], [7.715, 5.727, 15.382], [4.888, 14.153, 15.489], [7.926, 11.235, 15.168], [5.267, 19.603, 15.322], [8.067, 16.843, 15.258], [7.732, 2.953, 18.05], [4.76, 0.206, 18.094], [7.873, 8.537, 18.074], [4.887, 5.736, 18.082], [7.918, 14.066, 18.111], [5.035, 11.277, 18.053], [8.127, 19.634, 18.082], [5.157, 16.878, 18.117], [4.823, 2.969, 20.819], [7.644, 0.191, 20.819], [4.956, 8.526, 20.819], [7.778, 5.747, 20.819], [5.089, 14.083, 20.819], [7.911, 11.304, 20.819], [5.223, 19.64, 20.819], [8.044, 16.861, 20.819], [7.711, 2.969, 23.593], [4.756, 0.191, 23.593], [7.844, 8.526, 23.593], [4.889, 5.747, 23.593], [7.978, 14.083, 23.593], [5.023, 11.304, 23.593], [8.111, 19.64, 23.593], [5.156, 16.861, 23.593]]}, "work_of_adhesion_is_capped": "The calculated work to part is larger than the metal's own work of cohesion, so the work of adhesion is the latter. The work to part is the interface's, and a margin of under about 0.1 J/m² doesn't settle which would break first.", "run_times": ["search of a film's placings with PET-MAD (128 atoms): 122 s on 16 vCPUs (AMD EPYC).", "r²SCAN+rVV10 relaxation of a slab, 5 runs (32 to 128 atoms): 29 to 250 s each on 16 vCPUs (AMD EPYC, Intel Xeon)."]}